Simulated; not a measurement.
{"formula": "Rb3CuCl4", "space_group": "Pmn2_1", "property": "orbital make-up of the electronic states", "method": {"name": "r²SCAN+rVV10, with Löwdin's projections of the states", "program": "our DFT code", "known_error": "In our tests on 61 crystals, our DFT code and VASP agreed within 0.05 eV on a centre and 1 point on a share nine times in ten, but another choice of orbitals often changes a share by 10 to 60% of itself, and typically moves a centre by 0.1 eV, or by 0.3 for an early metal's d and 0.7 for a metal's p."}, "notes": ["Our DFT code projects the states on free atoms' orbitals, made orthogonal by Löwdin's method, and our own script averages over energy, so counts and shares are approximate.", "A shell's centre is the mean energy of the middle 80% of its filled states, over all its element's atoms, and its marks are the means around their 10% and 90% points. Its count includes its share of the bonds, so a formally empty shell has one too.", "Energies are from the valence-band top, and states are counted down to −12 eV, or −17 for Rb 4p and Cl 3p. A shell may have gaps between its marks, so its centre is a mean and needn't be a level. Weight in a distant band can pull a mark far out, and the centre too.", "The shares of the highest filled and the lowest empty state are means over any states that are degenerate with them. Those within 0.3 eV can differ, since a flatter band nearby can outweigh that state.", "These states are calculated without spin–orbit coupling, which would split Rb 4p.", "The remaining notes are on the crystal's structure and ground state.", "r²SCAN binds monovalent Cu in halides too weakly against divalent Cu and the metal, by 0.3 to 0.5 eV for each Cu atom in our tests against measurement. So it makes the real CuCl, CuBr and CuI unstable, and halides with less Cu too stable.", "r²SCAN+rVV10 puts Cu's and Ag's filled d levels too high, so such a compound's gap is typically 1 to 2 eV too narrow, and can close."], "caution": "Some of these results are doubtful; see the notes after them.", "values": {"filled_shells": {"Rb 4p": {"electrons_per_atom": 6.0, "centre_eV": -10.65, "lower_mark_eV": -10.8, "upper_mark_eV": -10.5}, "Cu 3d": {"electrons_per_atom": 9.8, "centre_eV": -0.68, "lower_mark_eV": -2.9, "upper_mark_eV": -0.1}, "Cl 3p": {"electrons_per_atom": 5.8, "centre_eV": -3.04, "lower_mark_eV": -4.2, "upper_mark_eV": -1.7}}, "shares_within_0.3_eV_of_the_valence_band_top_percent": {"Cu 3d": 77, "Cl 3p": 20, "the rest": 3}, "shares_within_0.3_eV_of_the_conduction_band_bottom_percent": {"Cl 3p": 3, "Cu 3d": 1, "the rest": 95}, "shares_of_the_highest_filled_state_percent": {"Cu 3d": 76, "Cl 3p": 21, "the rest": 3}, "shares_of_the_lowest_empty_state_percent": {"Cl 3p": 2, "Cu 3d": 2, "the rest": 97}}, "structure": {"cell": {"a": 12.709, "b": 9.8, "c": 4.554}, "sites": [["Rb", "2a", 0, 0.1303, 0], ["Rb", "4b", 0.1647, 0.6713, 0.4419], ["Cu", "2a", 0, 0.3967, 0.5766], ["Cl", "2a", 0, 0.5521, 0.9387], ["Cl", "2a", 0, 0.9099, 0.4965], ["Cl", "4b", 0.1549, 0.3089, 0.4483]], "relaxed_in": "r²SCAN+rVV10", "starting_structure": "a calculated one from the Alexandria database"}, "ground_state": {"method": "r²SCAN+rVV10", "program": "our DFT code", "energy_above_hull_meV_per_atom": 94, "magnetic_order": "none"}, "notes_on_the_results": {"notes": ["The highest energy at which Rb 4p holds most of the states is −10.38 eV, and the next band begins 5.45 eV above that.", "The rest of the states lies in shells that aren't named, such as most elements' outer s, or in no orbital, as between the atoms. At the conduction-band bottom it is so large that the named shells are a poor description. Most metals' empty p shells aren't projected on, so their neighbours' counts and shares take in part of that weight."]}, "run_times": {"this_property": ["Our DFT code, r²SCAN+rVV10 single point with density of states (16 atoms, 54 k-points, 360-point k-mesh for the density of states): 77 s on 16 vCPUs (Intel Xeon)."]}}